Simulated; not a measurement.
{"formula": "C14H14Br2N6O", "space_group": "P-1", "property": "band gap", "method": {"name": "HSE06, without phonons or spin–orbit coupling, but for the values that name the coupling", "program": "dft", "known_error": ""}, "notes": ["Coordinates of k are in the reciprocal axes of the conventional cell."], "structure": {"cell": {"a": 6.962, "b": 7.538, "c": 16.258, "alpha": 99.14, "beta": 96.64, "gamma": 107.57}, "sites": [["C", "2i", 0.0109, 0.3708, 0.3327], ["C", "2i", 0.0124, 0.765, 0.6179], ["C", "2i", 0.0263, 0.412, 0.8322], ["C", "2i", 0.09, 0.6925, 0.7509], ["C", "2i", 0.1149, 0.6118, 0.8232], ["C", "2i", 0.1312, 0.9559, 0.6508], ["C", "2i", 0.2273, 0.2076, 0.0454], ["C", "2i", 0.205, 0.8876, 0.7782], ["C", "2i", 0.3207, 0.1071, 0.2385], ["C", "2i", 0.3408, 0.3283, 0.1283], ["C", "2i", 0.3711, 0.2749, 0.2075], ["C", "2i", 0.391, 0.1268, 0.3235], ["C", "2i", 0.4876, 0.4463, 0.2648], ["C", "2i", 0.4926, 0.6954, 0.625], ["H", "2i", 0.0706, 0.3155, 0.7864], ["H", "2i", 0.0631, 0.1842, 0.0406], ["H", "2i", 0.1021, 0.518, 0.3582], ["H", "2i", 0.1405, 0.6322, 0.179], ["H", "2i", 0.0776, 0.3968, 0.8958], ["H", "2i", 0.1478, 0.059, 0.6103], ["H", "2i", 0.2353, 0.9703, 0.198], ["H", "2i", 0.2496, 0.0691, 0.0376], ["H", "2i", 0.2807, 0.2753, -0.006], ["H", "2i", 0.3234, 0.7649, -0.0017], ["H", "2i", 0.4085, 0.0289, 0.8964], ["H", "2i", 0.3956, 0.2719, 0.7607], ["H", "2i", 0.3846, 0.684, 0.078], ["H", "2i", 0.4383, 0.6864, 0.5586], ["O", "2i", 0.3694, 0.7985, 0.06], ["N", "2i", 0.2277, 0.0193, 0.7306], ["N", "2i", 0.2344, 0.7466, 0.8869], ["N", "2i", 0.2866, 0.9144, 0.8606], ["N", "2i", 0.4317, 0.5138, 0.1375], ["N", "2i", 0.443, 0.5347, 0.6532], ["N", "2i", 0.4819, 0.4142, 0.7799], ["Br", "2i", 0.125, 0.3046, 0.4957], ["Br", "2i", 0.3347, 0.9131, 0.3757]], "relaxed_in": "r²SCAN+rVV10", "starting_structure": "a measured one from the Crystallography Open Database"}, "values": {"band_gap_eV": 3.79, "gap_type": "direct", "valence_top_at": "zone-boundary point k = (0, 0.5, 0)", "conduction_bottom_at": "zone-boundary point k = (0, 0.5, 0)", "least_direct_gap_eV": 3.79, "band_gap_with_spin_orbit_eV": 3.79}, "ground_state": {"method": "r²SCAN+rVV10", "program": "dft", "energy_above_hull_meV_per_atom": 280, "band_gap_eV": 3.0, "magnetic_order": "none"}, "notes_on_the_results": {"notes": ["The valence bands are as high at a point near k = (−0.18, 0.48, 0.03), to within 0.01 eV.", "Spin–orbit coupling doesn't change the gap in r²SCAN on this structure, and so is taken not to change HSE06's."]}, "run_times": {"this_property": ["HSE06 single point with band energies (74 atoms, 9 k-points, bands at 8 k-points): 53 s on 32 vCPUs (Intel Xeon).", "r²SCAN single point, 2 runs (74 atoms): 19 s (18 k-points) and 40 s (50 k-points) on 16 vCPUs (Intel Xeon).", "r²SCAN single point with band energies, 3 runs (74 atoms, 18 k-points): from 22 s (bands at 15 k-points) to 65 s (bands at 60 k-points) on 16 vCPUs (Intel Xeon), summing to 2.2 min.", "r²SCAN+SOC single point with band energies (74 atoms, 18 k-points, with a search for the band edges over many further k-points): 52 s on 16 vCPUs (Intel Xeon).", "Together these used 94 vCPU-minutes.", "Of these, the runs added for a study of the band edges with spin–orbit coupling (methods run: r²SCAN, r²SCAN+SOC) used 66 vCPU-minutes.", "A calculation may also rest on runs that weren't added for it."]}}